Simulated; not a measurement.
{"formula": "K2CuCl2F2", "space_group": "Cmce", "property": "Bader charges", "method": {"name": "r²SCAN+U (U = 3 eV on Cu), with Bader's analysis of the density", "program": "our DFT code", "known_error": "In our tests on over 100 crystals, our DFT code's and VASP's mean charges of an element differed by 0.01 e in the median, and by about 0.3 e at most, in perchlorates, where our DFT code's match a calculation with all the electrons."}, "notes": ["A Bader charge is not an oxidation state: in a salt it's usually smaller, and in an alloy it also counts how the atoms share the space.", "Our own script averages the atoms' charges, and gives any maximum of the density on a bond between two like atoms of a non-metal or metalloid to those atoms.", "The remaining notes are on the crystal's structure and ground state.", "In our tests on five chlorides and bromides, the gap in r²SCAN with a U was up to 1.5 eV too narrow. We have tested no fluoride, whose gap may be several eV too narrow.", "r²SCAN+U can choose the wrong magnetic order, or give one to a crystal that really has none."], "caution": "The crystal's structure or ground state is in some doubt; see the notes after the results.", "values": {"mean_charges_e": {"K": 0.87, "Cu": 1.24, "Cl": -0.71, "F": -0.79}, "mean_basin_volumes_Å3": {"K": 19.0, "Cu": 10.0, "Cl": 32.2, "F": 13.9}}, "structure": {"cell": {"a": 14.712, "b": 6.18, "c": 6.18}, "sites": [["K", "8d", 0.3779, 0, 0], ["Cu", "4a", 0, 0, 0], ["Cl", "8d", 0.1581, 0, 0], ["F", "8f", 0, 0.2174, 0.2174]], "relaxed_in": "r²SCAN+U (U = 3 eV on Cu)", "starting_structure": "a calculated one from the Materials Project"}, "ground_state": {"method": "r²SCAN+U", "program": "our DFT code", "energy_above_hull_meV_per_atom": 0, "magnetic_order": "ferromagnetic", "kind_of_order_is_decided_in_this_method": false}, "notes_on_the_results": {"notes": ["The remaining notes are on the crystal's structure and ground state.", "The magnetic order is undecided, since the lowest states are too close to rank with confidence."]}, "run_times": {"this_property": ["Our DFT code, r²SCAN+U single point with Bader charges (14 atoms, 144 k-points, spin-polarised): 12 s on 16 vCPUs (AMD EPYC)."]}}